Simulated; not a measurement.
{"material": "amorphous La₄₉Zr₂₅Al₁₅Hf₁₁ oxynitride with 6% N", "family": "amorphous high-κ oxides", "design": {"base": "La", "second": "Hf", "second_percent": 11, "third": "Al", "third_percent": 15, "fourth": "Zr", "fourth_percent": 25, "nitrogen": 6}, "nominal_atomic_percent": {"Al": 5.7, "Hf": 4.18, "La": 18.62, "N": 3.72, "O": 58.27, "Zr": 9.5}, "method": "One cell of this glass, which learned potentials quenched from the melt and DFT then relaxed. One cell's values scatter about the glass's. Springs kept the hot anions from pairing. So fast a quench leaves more disorder than a real glass has, and the composition may really crystallise or unmix. VASP then calculated the cells in r²SCAN+rVV10 at one k-point, without spin. A cell counts as relaxed if no force is over 0.15 eV/Å. A learned potential proposes how the ions follow a strain or a field, and directions in which it slides are pinned. That can leave one cell's modulus a fifth too high. The moduli are Voigt's averages, an upper bound. Neighbours are counted within 1.32 times the cation's usual distance to its three nearest anions, and their means are over the cations. The mean bond length averages each kind of bond's median. The formation energy is from the elements' crystals and molecules, whose runs had their own cutoff and k-meshes, with no correction. The electrons' responses are plain r²SCAN's. The spectrum is of independent electrons on a finer mesh, with the empty bands raised by HSE06's shift. Tauc's line is fitted where α is 30,000 to 200,000 per cm, and no gap is given where it ends well below the cells' lowest transitions. The index is at 633 nm, from ε∞ in a finite field, with that spectrum's dispersion.", "check_against_measurements": {"summary": "Against measurements on dense films and bulk glasses of oxides and oxynitrides, this method's mean error, and its root-mean-square error in a change, were: density 1% low and 5% (45 cases); Young's modulus 18% low and 21% (29 cases); index 1% high and 3% (34 cases); dielectric constant κ 3% low and 37% (76 cases); Tauc gap 13% low and 23% (31 cases, and 1 with no value). Over amorphous materials of all sorts, they were 1% high and 2% for 50 bond lengths, and 1% high and 13% for 53 coordination numbers. No formation energy or thermal conductivity was compared.", "properties": {"density": {"bar": "met", "least_change_taken_as_resolved": "12%"}, "Young's modulus": {"bar": "missed, with an error in a change of 21% (23% among films), against a bar of 11% and 64% for predicting no change", "least_change_taken_as_resolved": "26%"}, "refractive index": {"bar": "missed, with an error in a change of 4.1% among films, against a bar of 3.5% and 19% for predicting no change", "least_change_taken_as_resolved": "7%"}, "dielectric constant κ": {"bar": "missed, with an error in a change of 37% (45% among films), against a bar of 15% and 90% for predicting no change", "least_change_taken_as_resolved": "57%"}, "Tauc gap": {"bar": "missed, with an error in a change of 23%, against a bar of 9% and 39% for predicting no change", "least_change_taken_as_resolved": "26%"}, "mean bond length": {"bar": "missed, with an error in a change of 2.7% among films, against a bar of 2% and 22% for predicting no change", "least_change_taken_as_resolved": "4%"}, "mean coordination number": {"bar": "missed, with an error in a change of 13% (15% among films), against a bar of 10% and 69% for predicting no change", "least_change_taken_as_resolved": "17%"}}}, "known_limit": "In the comparison with measurements, five of nine films with much La or Zr had a calculated κ of 1.6 to 1.8 times the measured one, though two of LaLuO₃ had a third too little. So a rise in κ that comes from adding either may not be real.", "atoms_in_the_cell": {"Al": 6, "Hf": 4, "La": 19, "N": 3, "O": 59, "Zr": 9}, "density_g_per_cm3": 6.047, "youngs_modulus_gpa": 100.953, "mean_coordination": 6.105, "mean_bond_length_angstrom": 2.284, "formation_energy_ev_per_atom": -3.559, "static_dielectric_constant": 20.743, "refractive_index": 2.069, "tauc_gap_ev": 4.571, "bulk_modulus_gpa": 81.338, "shear_modulus_gpa": 39.034, "electronic_dielectric_constant": 4.14, "hse06_gap_between_levels_at_gamma_ev": 4.659, "failures": [], "structure_from_the_learned_potential": {"cubic_cell_side_angstrom": 11.378, "positions_angstrom": {"Al": [[8.213, 4.009, 5.317], [5.81, 7.536, 4.155], [10.654, 6.241, 4.544], [4.159, 7.594, 10.12], [6.768, 2.688, 8.88], [1.181, 8.549, 10.283]], "Hf": [[3.252, 5.576, 4.179], [8.599, 6.757, 6.616], [4.391, 5.443, 8.046], [0.241, 0.423, 10.011]], "La": [[1.387, 7.429, 6.52], [0.939, 0.297, 5.963], [7.413, 5.794, 9.669], [8.553, 1.913, 0.09], [3.285, 1.93, 2.722], [9.999, 9.515, 8.159], [3.082, 9.693, 3.959], [7.826, 0.436, 5.841], [4.495, 4.999, 0.888], [4.529, 2.007, 6.009], [3.198, 10.164, 8.115], [3.551, 2.13, 9.659], [10.893, 3.173, 3.783], [1.262, 7.009, 1.877], [0.828, 3.262, 0.446], [10.245, 3.166, 8.29], [9.774, 9.354, 4.069], [6.456, 10.633, 9.721], [8.97, 5.785, 1.807]], "N": [[4.197, 11.178, 2.3], [0.049, 9.808, 10.947], [10.326, 7.473, 5.856]], "O": [[6.769, 5.981, 0.557], [7.66, 10.323, 4.119], [9.35, 6.66, 8.59], [9.282, 5.113, 4.321], [6.252, 6.255, 7.64], [6.589, 3.81, 4.761], [2.597, 5.117, 2.342], [8.652, 4.666, 6.866], [5.909, 10.052, 0.598], [1.99, 9.462, 1.7], [9.871, 0.963, 9.169], [0.898, 1.757, 2.551], [1.171, 6.865, 10.91], [5.727, 8.698, 2.839], [5.018, 6.1, 3.516], [5.599, 4.003, 9.005], [1.101, 2.216, 9.589], [2.992, 3.585, 4.828], [3.202, 0.976, 7.536], [5.237, 3.215, 2.237], [8.221, 3.488, 9.511], [4.17, 11.25, 10.096], [0.54, 10.579, 3.76], [10.01, 10.245, 1.888], [8.59, 9.752, 10.168], [0.332, 2.664, 6.222], [11.09, 4.66, 2.003], [2.01, 0.41, 0.294], [8.837, 2.394, 4.818], [0.518, 8.034, 8.691], [6.537, 1.537, 10.188], [4.786, 8.385, 5.337], [4.088, 7.687, 8.142], [6.647, 1.815, 7.366], [2.265, 7.344, 4.055], [4.209, 7.472, 0.643], [5.944, 8.041, 10.109], [3.153, 5.815, 6.323], [10.793, 1.201, 0.428], [9.879, 7.017, 11.228], [2.902, 8.912, 10.234], [3.908, 5.834, 9.92], [0.698, 5.23, 4.942], [10.61, 7.22, 3.064], [3.122, 3.175, 0.301], [3.33, 3.675, 7.702], [2.035, 9.553, 6.118], [6.012, 1.054, 4.209], [7.894, 8.589, 7.385], [7.309, 0.945, 1.824], [5.562, 10.16, 7.563], [8.373, 3.454, 1.925], [0.608, 5.159, 7.91], [0.771, 10.864, 8.293], [10.673, 4.364, 10.306], [7.186, 7.247, 5.205], [8.142, 8.168, 1.587], [9.939, 10.756, 6.126], [2.987, 0.665, 4.749]], "Zr": [[5.861, 8.248, 7.017], [6.194, 8.024, 0.891], [11.067, 6.187, 9.628], [6.878, 2.649, 3.102], [1.712, 4.094, 6.52], [3.522, 10.407, 0.53], [6.245, 10.832, 2.651], [0.492, 11.091, 1.735], [9.577, 9.02, 0.299]]}}, "structure_relaxed_by_dft": {"cubic_cell_side_angstrom": 11.348, "positions_angstrom": {"Al": [[8.166, 3.992, 5.346], [5.803, 7.537, 4.122], [10.624, 6.222, 4.544], [4.14, 7.568, 10.083], [6.749, 2.681, 8.881], [1.186, 8.518, 10.265]], "Hf": [[3.287, 5.56, 4.161], [8.58, 6.738, 6.594], [4.394, 5.428, 8.019], [0.252, 0.419, 9.996]], "La": [[1.413, 7.406, 6.486], [0.925, 0.295, 5.944], [7.421, 5.77, 9.633], [8.54, 1.896, 0.095], [3.289, 1.957, 2.728], [9.987, 9.466, 8.148], [3.073, 9.678, 3.941], [7.77, 0.374, 5.86], [4.499, 4.984, 0.87], [4.521, 1.995, 5.995], [3.189, 10.125, 8.085], [3.542, 2.129, 9.615], [10.82, 3.155, 3.765], [1.259, 6.971, 1.889], [0.826, 3.264, 0.447], [10.232, 3.128, 8.282], [9.725, 9.313, 4.063], [6.442, 10.624, 9.665], [8.958, 5.773, 1.789]], "N": [[4.17, 11.174, 2.267], [0.033, 9.766, 10.911], [10.315, 7.466, 5.859]], "O": [[6.764, 5.964, 0.533], [7.603, 10.275, 4.114], [9.34, 6.691, 8.567], [9.233, 5.111, 4.354], [6.249, 6.24, 7.601], [6.539, 3.786, 4.79], [2.615, 5.086, 2.332], [8.62, 4.652, 6.891], [5.897, 10.048, 0.579], [1.978, 9.432, 1.683], [9.832, 0.953, 9.164], [0.879, 1.752, 2.557], [1.174, 6.835, 10.888], [5.677, 8.694, 2.809], [5.045, 6.087, 3.477], [5.587, 3.995, 8.992], [1.069, 2.223, 9.544], [3.009, 3.569, 4.801], [3.162, 0.97, 7.504], [5.26, 3.217, 2.225], [8.195, 3.477, 9.513], [4.149, 11.224, 10.045], [0.528, 10.539, 3.753], [9.971, 10.244, 1.887], [8.548, 9.738, 10.16], [0.317, 2.656, 6.201], [11.084, 4.668, 2.019], [1.978, 0.401, 0.249], [8.775, 2.376, 4.823], [0.553, 8.005, 8.663], [6.496, 1.535, 10.185], [4.762, 8.353, 5.307], [4.072, 7.666, 8.117], [6.632, 1.788, 7.382], [2.279, 7.315, 4.035], [4.197, 7.449, 0.635], [5.913, 8.037, 10.069], [3.166, 5.792, 6.29], [10.761, 1.199, 0.432], [9.853, 6.997, 11.207], [2.898, 8.887, 10.216], [3.895, 5.812, 9.89], [0.703, 5.218, 4.933], [10.58, 7.203, 3.066], [3.119, 3.158, 0.287], [3.336, 3.665, 7.664], [2.031, 9.536, 6.095], [5.964, 1.045, 4.186], [7.874, 8.586, 7.355], [7.333, 0.943, 1.844], [5.548, 10.162, 7.494], [8.403, 3.438, 1.954], [0.626, 5.132, 7.904], [0.772, 10.827, 8.281], [10.621, 4.354, 10.292], [7.181, 7.262, 5.176], [8.111, 8.151, 1.613], [9.899, 10.732, 6.116], [2.977, 0.661, 4.73]], "Zr": [[5.85, 8.238, 6.981], [6.173, 8.015, 0.866], [11.057, 6.164, 9.591], [6.889, 2.637, 3.119], [1.705, 4.081, 6.49], [3.506, 10.389, 0.51], [6.22, 10.816, 2.632], [0.481, 11.063, 1.744], [9.546, 8.997, 0.314]]}}, "run_times": ["melt and quench on the learned potential PET-MAD-S 1.6 (with VASP's single points, to correct its pressure), 6 runs (100 atoms): 9,451 to 19,685 s each on 4 vCPUs (AMD EPYC).", "r²SCAN+rVV10 relaxation in VASP, 6 runs (100 atoms): 390 to 3,432 s each on 16 vCPUs (AMD EPYC, Intel Xeon).", "r²SCAN response to a field in VASP, 4 runs (100 atoms): 1,860 to 4,027 s each on 16 vCPUs (AMD EPYC, Intel Xeon).", "r²SCAN+rVV10 force constants in VASP, 4 runs (100 atoms): 1,189 to 1,345 s each on 16 vCPUs (AMD EPYC, Intel Xeon).", "r²SCAN+rVV10 elastic constants in VASP, 6 runs (100 atoms): 1,426 to 3,637 s each on 16 vCPUs (AMD EPYC, Intel Xeon).", "HSE06 levels in VASP, 4 runs (100 atoms): 374 to 564 s each on 16 vCPUs (AMD EPYC, Intel Xeon).", "r²SCAN optical spectrum in VASP, 4 runs (100 atoms): 918 to 1,509 s each on 16 vCPUs (AMD EPYC, Intel Xeon)."]}